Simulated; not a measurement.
{"material": "amorphous SiO₂/largely crystalline HfO₂ with an oxide layer of 50% P and 50% Yb, at 3.6×10¹⁴ cations/cm²", "family": "thinner and thicker dipole layers between amorphous silica and largely crystalline hafnia", "design": {"dopant": "P", "codopant": "Yb", "share": 50, "cations": 4}, "added_cations_1e14_per_cm2": {"P": 1.81, "Yb": 1.81}, "method": "Learned potentials made this structure. NEP89 quenched the two films, and PET-MAD relaxed them, and then, with every mass set to 25 u, melted the middle of the stack at 5000 K, held it at 3200 K for 4.5 ps, cooled it to 1400 K in 9 ps and then to 100 K, and relaxed it. r²SCAN in VASP at 420 eV (PAW, Γ point, dipole correction) then relaxed it for up to 12 steps, towards 0.12 eV/Å. Atoms tagged 0 stayed where the potentials put them, and those tagged 2 moved as one body. A threshold shift is the vacuum step of a blank, which is the same stack with a layer of HfO₂, less this stack's. The learned potential is poor for open 4f shells, so it melted Lu in place of Yb, and only the DFT relaxation tells the two apart. There Yb is trivalent, with its 4f electrons held in the core, so their levels are left out of the gap. In trials with P alone, at eight cations a cell, no chain of bonds joined the silica to the hafnia in 3 of 16 cells. The shift of such a cell is that of two separate faces with the oxide between them, and not of a bonded gate stack. Our DFT code has no PAW file of Eu, Gd or Yb with 4f in the core, so VASP calculated these cells. The undoped ones are our DFT code's. The blank's layer has as many cations as this one. What HSE06 adds to the blank is taken from a blank with eight. No cell was tested for whether bonds still join the silica to the hafnia.", "check_against_measurements": "At this dose the method failed its check. With La, Al and Y, mean shifts from the blank were 0.165 V off, where predicting no shift gives 0.166, though the three came out in the measured order. From the stack with no layer, which wasn't the check's zero, they were 0.05 V off. The measured values were interpolated or scaled from other doses, and the other elements and quantities are unchecked at this one. No measured shift was compared for P. No measured shift was compared for Yb.", "limits": "There is no silicon channel, gate metal or fixed charge, and the layer was put at the interface by hand. The potentials have no explicit long-range electrostatics. PET-MAD's energies favour large dipoles more than r²SCAN's do, so it probably exaggerates differences between layers. The slab's free faces can set its gap. The melt's height is fixed by an assumed volume for each oxide, which the added thickness mostly repeats.", "note": "This is one small glass. Its step scatters from glass to glass by 0.6 to 1.2 V, depending on the layer, so only the mean of many is a prediction. A state's shares are of its weight inside VASP's PAW spheres, and another division would give other shares.", "zero_of_the_shifts": "The blank only adds HfO₂ to HfO₂, which should shift nothing, yet its vacuum step lies 0.21 ± 0.05 V from that of the stack with no layer, for an unknown cause. So the zero of these shifts is unsure by about that much, and those from the blank were mostly more negative than the measured ones. This layer's mean shift is negative from the blank and positive from the stack with no layer, so the calculation doesn't show which way it moves a threshold.", "threshold_shift_of_all_cells_V": {"mean": -0.205, "standard_error": 0.078, "cells": 126, "mean_from_the_stack_with_no_layer": 0.014}, "r2SCAN": {"vacuum_step_hafnia_less_silica_eV": -1.545, "slab_gap_eV": 3.863, "highest_filled_state_shares": {"O": 0.92, "Si": 0.0, "Hf": 0.04, "Yb": 0.04, "P": 0.0}, "lowest_empty_state_shares": {"O": 0.15, "Si": 0.0, "Hf": 0.84, "Yb": 0.01, "P": 0.0}, "threshold_shift_V": 0.559, "largest_force_left_eV_per_angstrom": 0.249, "dopants": {"P": {"effective_coordination_number": 3.98, "oxygen_bond_angstrom": 1.526, "share_of_its_oxygens_on_Si": 0.38, "share_of_its_oxygens_on_Hf": 0.5}, "Yb": {"effective_coordination_number": 4.14, "oxygen_bond_angstrom": 2.153, "share_of_its_oxygens_on_Si": 0.11, "share_of_its_oxygens_on_Hf": 0.78}}, "Si_O_Si_bridges": 43, "oxygens_on_one_Si": 10, "O_O_bonds": 0}, "structure_from_the_learned_potentials": {"cell_angstrom": [10.5, 10.5, 28.0], "elements": "O O Si O O O O O O Si Si O Si Si Si O O O Si O O O Si O O O Si Si O O Si O O O Si O Si O O Si O O O O O Si O Si O Si Si O O Si Si Si O O O O O Si O O O O Si Si O O O O Hf Hf O Hf O O Hf O Hf O O Hf Hf O Hf O Hf O O O O O O Hf O O O O O Hf O Hf O O Hf Hf O O Hf O O O O O O O O O Hf O O O O Hf O O Hf Hf Hf O O Hf O Hf Hf O O O O O Hf O O O Yb O O P Yb O O O O P", "tags": "100001000111110101000100000111101001000111011101100111001001000100101010111212121111222121222211111122111121212122212122121122121111222222221122111111111111", "positions_angstrom": [[5.319, 4.361, 10.271], [2.27, 1.735, 8.471], [4.449, 5.534, 6.273], [8.019, 7.15, 5.28], [8.524, 3.012, 6.505], [0.751, 4.333, 10.42], [5.318, 6.712, 5.532], [0.569, 9.319, 8.721], [6.514, 10.289, 7.771], [3.132, 0.847, 9.517], [8.749, 6.252, 11.544], [5.839, 8.649, 9.879], [1.066, 0.667, 11.641], [0.948, 0.739, 14.929], [6.81, 8.898, 8.588], [6.744, 3.756, 12.595], [5.598, 1.404, 5.908], [8.326, 9.052, 9.211], [6.651, 0.181, 6.173], [6.735, 7.722, 7.478], [9.37, 0.597, 7.924], [10.1, 1.513, 15.478], [8.494, 4.187, 7.618], [1.124, 5.967, 8.396], [9.398, 8.479, 6.971], [2.342, 7.92, 7.249], [1.857, 1.486, 6.883], [10.111, 3.179, 10.174], [4.645, 1.269, 9.821], [1.011, 9.54, 11.432], [7.76, 2.629, 12.025], [7.057, 4.287, 8.318], [1.888, 7.963, 13.284], [2.818, 5.676, 6.179], [5.484, 4.293, 8.663], [1.1, 0.964, 13.264], [4.62, 2.615, 6.406], [8.17, 0.663, 5.736], [8.886, 5.684, 7.201], [5.137, 8.816, 11.338], [7.241, 5.822, 11.231], [3.599, 8.363, 11.332], [1.88, 10.378, 6.651], [9.827, 5.464, 12.5], [8.466, 1.771, 13.161], [0.663, 5.909, 9.948], [4.791, 5.529, 7.868], [1.998, 8.224, 11.73], [5.173, 10.314, 11.905], [1.972, 9.331, 7.884], [1.638, 6.504, 6.93], [8.796, 3.428, 11.074], [0.934, 9.689, 15.367], [5.962, 4.886, 11.701], [9.27, 1.555, 6.601], [6.573, 7.714, 5.858], [1.531, 6.946, 10.826], [0.367, 1.914, 6.324], [4.869, 4.063, 5.673], [6.814, 1.684, 11.098], [4.868, 2.918, 8.007], [9.285, 6.987, 6.319], [3.149, 9.836, 8.876], [4.846, 5.522, 12.626], [9.59, 3.572, 8.646], [6.321, 9.27, 5.386], [5.26, 1.32, 11.311], [9.541, 9.507, 8.227], [2.504, 0.994, 10.992], [3.066, 2.214, 6.086], [0.093, 1.677, 10.736], [0.346, 6.641, 5.928], [6.892, 6.955, 16.705], [8.528, 4.997, 18.574], [10.061, 10.037, 18.692], [3.112, 0.847, 21.182], [6.644, 0.517, 19.074], [8.362, 9.938, 20.704], [4.683, 9.857, 18.485], [6.61, 7.533, 22.717], [9.25, 3.372, 16.14], [10.491, 6.49, 14.683], [2.84, 4.034, 17.701], [6.716, 1.852, 17.514], [10.111, 6.094, 21.194], [3.108, 4.72, 22.667], [8.365, 3.43, 22.29], [5.189, 3.084, 18.054], [4.863, 8.681, 22.288], [6.06, 8.571, 17.784], [1.363, 7.21, 20.901], [4.86, 1.965, 20.897], [4.862, 7.212, 20.899], [3.11, 9.971, 22.65], [10.151, 6.064, 19.179], [8.185, 9.537, 18.428], [10.487, 4.091, 17.528], [7.845, 0.16, 16.774], [5.258, 5.827, 16.746], [4.216, 3.243, 15.238], [10.11, 7.532, 22.716], [3.112, 6.094, 21.194], [3.221, 1.06, 18.99], [3.417, 2.139, 17.364], [2.388, 1.353, 15.54], [4.888, 0.767, 16.962], [6.611, 6.097, 21.191], [4.207, 1.608, 14.276], [10.116, 2.28, 22.71], [8.141, 5.232, 16.614], [8.362, 8.684, 22.288], [1.131, 7.065, 17.261], [8.367, 4.689, 20.711], [1.366, 1.964, 20.892], [1.357, 9.936, 20.703], [7.464, 2.531, 15.73], [6.614, 9.976, 22.66], [5.91, 0.767, 14.485], [4.867, 9.937, 20.704], [10.116, 4.722, 22.668], [1.374, 5.372, 18.268], [3.112, 2.277, 22.717], [6.655, 5.766, 18.986], [7.076, 7.306, 14.654], [4.857, 4.686, 20.711], [4.861, 3.43, 22.292], [8.46, 7.703, 17.766], [6.612, 4.723, 22.662], [1.5, 7.733, 15.245], [7.849, 0.745, 14.743], [4.717, 5.023, 18.425], [3.027, 8.988, 18.184], [8.36, 7.213, 20.899], [10.114, 0.845, 21.184], [6.612, 2.283, 22.713], [1.362, 8.68, 22.288], [6.612, 0.847, 21.185], [3.114, 7.53, 22.72], [10.111, 9.974, 22.659], [8.363, 1.964, 20.897], [9.951, 4.086, 14.458], [3.131, 6.112, 19.12], [1.364, 3.429, 22.29], [1.362, 4.685, 20.708], [1.613, 4.911, 13.533], [7.849, 9.477, 13.763], [1.122, 8.646, 18.811], [9.59, 6.393, 10.17], [4.446, 2.196, 12.419], [0.165, 5.257, 13.795], [3.67, 5.147, 14.284], [8.203, 3.038, 18.188], [8.508, 7.583, 12.491], [6.064, 8.074, 12.509], [3.138, 6.768, 15.365], [7.347, 8.11, 13.383]]}, "structure_after_r2SCAN": {"cell_angstrom": [10.5, 10.5, 28.0], "elements": "O O Si O O O O O O Si Si O Si Si Si O O O Si O O O Si O O O Si Si O O Si O O O Si O Si O O Si O O O O O Si O Si O Si Si O O Si Si Si O O O O O Si O O O O Si Si O O O O Hf Hf O Hf O O Hf O Hf O O Hf Hf O Hf O Hf O O O O O O Hf O O O O O Hf O Hf O O Hf Hf O O Hf O O O O O O O O O Hf O O O O Hf O O Hf Hf Hf O O Hf O Hf Hf O O O O O Hf O O O Yb O O P Yb O O O O P", "tags": "100001000111110101000100000111101001000111011101100111001001000100101010111212121111222121222211111122111121212122212122121122121111222222221122111111111111", "positions_angstrom": [[5.33, 4.399, 10.273], [2.27, 1.735, 8.471], [4.449, 5.534, 6.273], [8.019, 7.15, 5.28], [8.524, 3.012, 6.505], [0.811, 4.346, 10.394], [5.318, 6.712, 5.532], [0.569, 9.319, 8.721], [6.514, 10.289, 7.771], [3.13, 0.85, 9.518], [8.82, 6.249, 11.533], [5.798, 8.629, 9.831], [1.025, 0.682, 11.554], [0.879, 0.81, 14.84], [6.81, 8.898, 8.588], [6.779, 3.772, 12.566], [5.598, 1.404, 5.908], [8.323, 9.056, 9.212], [6.651, 0.181, 6.173], [6.735, 7.722, 7.478], [9.37, 0.597, 7.924], [10.009, 1.567, 15.35], [8.494, 4.187, 7.618], [1.124, 5.967, 8.396], [9.398, 8.479, 6.971], [2.342, 7.92, 7.249], [1.857, 1.486, 6.883], [10.149, 3.224, 10.148], [4.644, 1.273, 9.774], [0.988, 9.582, 11.245], [7.796, 2.696, 11.914], [7.057, 4.287, 8.318], [1.651, 8.146, 13.19], [2.818, 5.676, 6.179], [5.484, 4.293, 8.663], [0.973, 0.884, 13.184], [4.62, 2.615, 6.406], [8.17, 0.663, 5.736], [8.886, 5.684, 7.201], [5.136, 8.854, 11.298], [7.304, 5.822, 11.225], [3.586, 8.444, 11.397], [1.88, 10.378, 6.651], [10.006, 5.562, 12.455], [8.564, 1.785, 12.962], [0.701, 5.924, 9.944], [4.791, 5.529, 7.868], [1.959, 8.295, 11.649], [5.252, 10.362, 11.818], [1.972, 9.331, 7.884], [1.638, 6.504, 6.93], [8.853, 3.557, 11.053], [0.905, 9.82, 15.491], [6.0, 4.922, 11.693], [9.27, 1.555, 6.601], [6.573, 7.714, 5.858], [1.59, 6.978, 10.772], [0.367, 1.914, 6.324], [4.869, 4.063, 5.673], [6.844, 1.782, 10.965], [4.868, 2.918, 8.007], [9.285, 6.987, 6.319], [3.149, 9.836, 8.876], [4.936, 5.598, 12.649], [9.59, 3.572, 8.646], [6.321, 9.27, 5.386], [5.307, 1.37, 11.234], [9.541, 9.507, 8.227], [2.501, 1.033, 10.995], [3.066, 2.214, 6.086], [0.082, 1.708, 10.657], [0.346, 6.641, 5.928], [6.876, 7.082, 16.601], [8.446, 4.964, 18.299], [9.865, 10.504, 18.488], [2.95, 1.029, 20.829], [6.449, 0.746, 18.726], [8.2, 10.121, 20.35], [4.572, 10.038, 18.16], [6.449, 7.716, 22.364], [9.217, 3.44, 15.902], [10.555, 6.494, 14.697], [2.707, 4.268, 17.303], [6.535, 2.022, 17.101], [9.95, 6.277, 20.84], [2.946, 4.903, 22.314], [8.203, 3.612, 21.937], [5.054, 3.251, 17.806], [4.701, 8.864, 21.934], [5.964, 8.713, 17.608], [1.201, 7.393, 20.548], [4.698, 2.147, 20.543], [4.7, 7.395, 20.546], [2.948, 10.153, 22.297], [9.943, 6.183, 18.85], [8.044, 9.805, 18.167], [10.354, 4.168, 17.374], [7.699, 0.354, 16.51], [5.183, 5.892, 16.371], [4.262, 3.277, 15.144], [9.948, 7.715, 22.363], [2.95, 6.276, 20.84], [3.07, 1.245, 18.672], [3.291, 2.362, 17.077], [2.293, 1.526, 15.342], [4.715, 0.928, 16.605], [6.449, 6.279, 20.837], [4.221, 1.65, 14.172], [9.954, 2.462, 22.357], [8.089, 5.379, 16.395], [8.2, 8.867, 21.935], [1.047, 7.252, 17.118], [8.205, 4.871, 20.357], [1.204, 2.147, 20.538], [1.195, 10.118, 20.35], [7.442, 2.679, 15.396], [6.452, 10.159, 22.306], [5.943, 0.84, 14.285], [4.705, 10.12, 20.351], [9.955, 4.905, 22.314], [1.227, 5.539, 18.066], [2.95, 2.459, 22.364], [6.557, 5.95, 18.605], [7.058, 7.4, 14.571], [4.696, 4.869, 20.358], [4.699, 3.612, 21.938], [8.452, 8.062, 17.4], [6.45, 4.906, 22.308], [1.478, 7.879, 15.149], [7.868, 0.817, 14.518], [4.596, 5.178, 18.098], [2.925, 9.186, 17.841], [8.198, 7.396, 20.546], [9.952, 1.028, 20.83], [6.45, 2.465, 22.36], [1.2, 8.862, 21.935], [6.45, 1.03, 20.832], [2.952, 7.713, 22.366], [9.949, 10.157, 22.305], [8.201, 2.146, 20.544], [10.165, 4.077, 14.32], [3.021, 6.24, 18.801], [1.203, 3.611, 21.936], [1.2, 4.867, 20.355], [1.81, 5.09, 13.563], [7.891, 9.525, 13.636], [0.953, 9.082, 18.324], [9.63, 6.406, 10.142], [4.489, 2.243, 12.335], [0.334, 5.33, 13.755], [3.92, 5.388, 14.442], [8.07, 3.066, 17.852], [8.547, 7.581, 12.468], [6.11, 8.118, 12.42], [3.207, 7.167, 15.187], [7.376, 8.156, 13.294]]}, "run_times": ["melt and quench of 2 cells with the learned potential PET-MAD, 64 runs (156 atoms): 1,892 to 5,159 s each on 4 vCPUs (AMD EPYC, Intel Xeon).", "r²SCAN relaxation in VASP, 128 runs (156 atoms): 728 to 9,802 s each on 16 vCPUs (AMD EPYC, Intel Xeon).", "HSE06 single point in VASP, 4 runs (156 atoms): 1,035 to 1,265 s each on 16 vCPUs (AMD EPYC, Intel Xeon)."]}